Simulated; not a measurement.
{"formula": "Mg16AuZn12", "space_group": "Cm", "property": "Bader charges", "method": {"name": "r²SCAN, with Bader's analysis of the density", "program": "our DFT code", "known_error": "In our tests on over 100 crystals, our DFT code's and VASP's mean charges of an element differed by 0.01 e in the median, and by about 0.3 e at most, in perchlorates, where our DFT code's match a calculation with all the electrons."}, "notes": ["Sites are numbered by element in the order of the structure's list, and are given only where an element's atoms differ by 0.05 e or more.", "A Bader charge is not an oxidation state: in a salt it's usually smaller, and in an alloy it also counts how the atoms share the space.", "Our own script averages the atoms' charges, and gives any maximum of the density on a bond between two like atoms of a non-metal or metalloid to those atoms.", "Electrons between the atoms, as in an electride, count as an atom's unless the density has a maximum there.", "The values leave out spin–orbit coupling."], "structure": {"cell": {"a": 10.156, "b": 13.888, "c": 8.959, "beta": 124.48}, "sites": [["Mg", "2a", 0, 0, 0], ["Mg", "2a", 0.0553, 0, 0.6923], ["Mg", "2a", 0.3301, 0, 0.3456], ["Mg", "2a", 0.6072, 0, 0.3138], ["Mg", "4b", 0.0254, 0.2988, 0.3324], ["Mg", "4b", 0.0345, 0.3778, 0.9973], ["Mg", "4b", 0.2118, 0.189, 0.6912], ["Mg", "4b", 0.3231, 0.318, 0.0045], ["Mg", "4b", 0.3477, 0.3471, 0.4114], ["Mg", "4b", 0.4622, 0.1574, 0.6163], ["Au", "2a", 0.3288, 0, 0.6696], ["Zn", "2a", 0.6546, 0, 0.8313], ["Zn", "2a", 0.8117, 0, 0.1772], ["Zn", "4b", 0.0154, 0.1877, 0.8359], ["Zn", "4b", 0.0842, 0.0942, 0.3604], ["Zn", "4b", 0.1817, 0.19, 0.1955], ["Zn", "4b", 0.2498, 0.4032, 0.6514], ["Zn", "4b", 0.2841, 0.0938, 0.0317]], "relaxed_in": "r²SCAN", "starting_structure": "a calculated one from the Alexandria database"}, "values": {"mean_charges_e": {"Mg": 1.43, "Au": -2.68, "Zn": -1.69}, "charges_of_unlike_sites_e": {"Mg1": 1.56, "Mg2": 1.47, "Mg3": 1.45, "Mg4": 1.32, "Mg5": 1.41, "Mg6": 1.47, "Mg7": 1.43, "Mg8": 1.48, "Mg9": 1.37, "Mg10": 1.41, "Zn1": -1.08, "Zn2": -1.85, "Zn3": -1.83, "Zn4": -1.41, "Zn5": -1.65, "Zn6": -2.06, "Zn7": -1.7}, "mean_basin_volumes_Å3": {"Mg": 7.6, "Au": 38.1, "Zn": 30.1}}, "ground_state": {"method": "r²SCAN", "program": "our DFT code", "energy_above_hull_meV_per_atom": 46, "magnetic_order": "none"}, "run_times": {"this_property": ["Our DFT code, r²SCAN single point with Bader charges (29 atoms, 180 k-points): 2.2 min on 16 vCPUs (Intel Xeon)."]}}